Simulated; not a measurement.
{"conductor": "Al (fcc)", "space_group": "Fm-3m (225)", "shape": "a free-standing wire along [100]", "atoms_in_the_bare_cut's_repeat": "Al45", "nominal_diameter_nm_at_r²SCAN's_lattice": 1.51, "series": ["The wires of Al (fcc) along [100]"], "about": "The ballistic conductance counts the channels that are open along the current, with the atoms at rest. It's the most that this perfect periodic structure could pass, with ideal contacts, and isn't a resistivity: a real line conducts far less once it's longer than a mean free path, and roughness can scatter its surface's states most.", "method": "Plane-wave PAW DFT in VASP, in r²SCAN, PBEsol and RPBE, at 450 eV, with the datasets Al, about 11 Å of vacuum and no dipole correction. The structure is r²SCAN's, and in PBEsol and RPBE it's scaled evenly to that method's own bulk volume, without being relaxed again. The self-consistent run, which gives the work function, has a Gaussian smearing of 0.06 eV, and k-points that span 60 Å or more. In its fixed potential we took the bands and their slopes at 48 k-points in r²SCAN, on a mesh that is 3 times as fine near the Fermi level. Our own script then continued each level linearly across its cell of that mesh, found the chemical potential at 300 K, and averaged the number of open channels over the electrons' energies. The bulk's values are calculated likewise, along the same direction. The nominal diameter and cross-section are those of a cylinder that holds the conductor's atoms at the bulk's mean volume for an atom. The excess energy is at 0 K, over as much of the bulk crystal as its atoms make. 1 fΩ m² is 10⁻¹⁵ Ω m², and one quantum is 77.5 µS.", "structure_found_by": "Of the round cuts of about this diameter through the crystal, we took the one that breaks the fewest bonds for its girth, by a count of bonds and not by DFT. It keeps r²SCAN's bulk lattice along its axis, in the shortest repeat. PBEsol relaxed all its atoms, both as cut and from a shaken start with no symmetry. The shaken one ended no lower, to within 12 meV, so r²SCAN then relaxed the other. Longer repeats and other packings weren't searched, so it needn't be the lowest form, and a real wire might reconstruct or break up. r²SCAN's relaxation has 0.1 eV of smearing, and k-points that span 40 Å or more. With those it also tried a start with parallel moments and one with mixed signs. No moment of 0.1 μB stayed that lowers the cell by 3 meV, so the final runs start with no spin.", "tests": "Our sums gave free electrons' exact conductance within 1% in one, two and three dimensions, but they can miscount at a node or a small gap, usually upwards, unless the mesh there is very fine. Several metals' bulk conductances are within about 1% of those that a second code, our DFT code, gave by another method, and CoSi's and CuAl2's within 3%. A finer mesh moved most tested bulks' by at most about 1%. In six wires, of Cu, Ru, Mo, NiAl, CoSi and NbAs, a cutoff of 600 eV, 5 Å more vacuum or denser k-points in the self-consistent run moved r²SCAN's conductance by at most 1.3%, its excess energy by 0.2% and its work function by 0.09 eV (2%). Two other settings matter more. ", "lab_check": "The conductance hasn't been checked against measurements. The work functions missed our check, on 24 clean faces of ten elements, in films of 1.5 nm or more, against Derry, Kern and Worth's recommended values (as arXiv:1902.07811 quotes them). On average r²SCAN's were 0.28 eV (5.9%) off, PBEsol's 0.20 eV (4.2%) and RPBE's 0.41 eV (8.7%), mostly too low, where our mark was 5%. Their changes between faces were 38 to 43% off, against a mark of 35%, though about 89% had the right sign.", "results": {"r²SCAN": {"ballistic_conductance_along": {"[100]": {"in_quanta_of_2e2_over_h": 25.5, "per_area_of_the_cross_section_per_fOhm_m2": 1.1, "the_bulk's_per_fOhm_m2": 1.48, "over_the_bulk's": 0.747, "quanta_with_the_chemical_potential_shifted_by_eV": {"-0.2": 27.4, "-0.1": 27.7, "+0.1": 28.7, "+0.2": 29.6}, "conductivity_over_the_bulk's_if_all_states_had_one_lifetime": 0.615}}, "density_of_states_at_the_chemical_potential_per_eV_and_atom_of_the_conductor": 0.366, "the_bulk's_density_of_states": 0.375, "work_function_eV": 4.21, "excess_energy_eV_per_atom": 0.311, "excess_energy_per_nominal_surface_J_m2": 1.19}, "PBEsol": {"lengths_scaled_by": 1.0072, "ballistic_conductance_along": {"[100]": {"in_quanta_of_2e2_over_h": 25.9, "per_area_of_the_cross_section_per_fOhm_m2": 1.11, "the_bulk's_per_fOhm_m2": 1.55, "over_the_bulk's": 0.715, "quanta_with_the_chemical_potential_shifted_by_eV": {"-0.2": 27.5, "-0.1": 28.8, "+0.1": 29.4, "+0.2": 30.2}, "conductivity_over_the_bulk's_if_all_states_had_one_lifetime": 0.613}}, "density_of_states_at_the_chemical_potential_per_eV_and_atom_of_the_conductor": 0.388, "the_bulk's_density_of_states": 0.405, "work_function_eV": 4.18, "excess_energy_eV_per_atom": 0.319, "excess_energy_per_nominal_surface_J_m2": 1.2}, "RPBE": {"lengths_scaled_by": 1.0187, "ballistic_conductance_along": {"[100]": {"in_quanta_of_2e2_over_h": 25.2, "per_area_of_the_cross_section_per_fOhm_m2": 1.05, "the_bulk's_per_fOhm_m2": 1.53, "over_the_bulk's": 0.687, "quanta_with_the_chemical_potential_shifted_by_eV": {"-0.2": 26.8, "-0.1": 28.1, "+0.1": 28.3, "+0.2": 29.6}, "conductivity_over_the_bulk's_if_all_states_had_one_lifetime": 0.593}}, "density_of_states_at_the_chemical_potential_per_eV_and_atom_of_the_conductor": 0.368, "the_bulk's_density_of_states": 0.411, "work_function_eV": 4.1, "excess_energy_eV_per_atom": 0.255, "excess_energy_per_nominal_surface_J_m2": 0.94}}, "agreement_on_the_conductance_per_area": {"[100]": {"range_across_methods_as_percent_of_their_mean": 5, "it_is": "below the bulk's in every method"}}, "inside_the_wire": {"about": "In r²SCAN. The shares of the conductance along [100] weigh each state by its projections on the atoms' spheres, which favour d orbitals.", "a_bond_joins_atoms_of_the_ideal_cut_within_A": 3.38, "percent_of_the_bulk's_bonds_lost": 19, "mean_change_in_a_bond's_length_percent": -0.7, "widest_distance_across_between_nuclei_A": 14.0, "percent_of_atoms_that_lost_a_bond": 53, "percent_of_the_conductance_on_those": 57}, "structure_in_r²SCAN": {"repeat_A": [[3.9884, 0.0, 0.0]], "currents'_directions": {"[100]": [1.0, 0.0, 0.0]}, "atoms_A": [["Al", 0.0, 6.35, 10.999], ["Al", 1.994, 7.764, 9.584], ["Al", 1.994, 7.764, 12.413], ["Al", 1.994, 4.936, 9.584], ["Al", 1.994, 4.936, 12.413], ["Al", 0.0, 9.146, 10.999], ["Al", 0.0, 6.35, 8.203], ["Al", 0.0, 6.35, 13.794], ["Al", 0.0, 3.554, 10.999], ["Al", 0.0, 9.195, 8.153], ["Al", 0.0, 9.195, 13.844], ["Al", 0.0, 3.505, 8.153], ["Al", 0.0, 3.505, 13.844], ["Al", 1.994, 10.516, 9.567], ["Al", 1.994, 7.781, 6.833], ["Al", 1.994, 10.516, 12.43], ["Al", 1.994, 4.919, 6.833], ["Al", 1.994, 7.781, 15.164], ["Al", 1.994, 2.184, 9.567], ["Al", 1.994, 4.919, 15.164], ["Al", 1.994, 2.184, 12.43], ["Al", 0.0, 11.889, 10.999], ["Al", 0.0, 6.35, 5.459], ["Al", 0.0, 6.35, 16.538], ["Al", 0.0, 0.811, 10.999], ["Al", 1.994, 10.612, 6.736], ["Al", 1.994, 10.612, 15.261], ["Al", 1.994, 2.088, 6.736], ["Al", 1.994, 2.088, 15.261], ["Al", 0.0, 12.01, 13.806], ["Al", 0.0, 3.543, 5.338], ["Al", 0.0, 9.157, 16.66], ["Al", 0.0, 0.69, 8.191], ["Al", 0.0, 12.01, 8.192], ["Al", 0.0, 9.157, 5.338], ["Al", 0.0, 3.543, 16.659], ["Al", 0.0, 0.69, 13.806], ["Al", 1.994, 13.224, 9.624], ["Al", 1.994, 7.724, 4.125], ["Al", 1.994, 13.224, 12.373], ["Al", 1.994, 4.976, 4.125], ["Al", 1.994, 7.724, 17.872], ["Al", 1.994, -0.524, 9.624], ["Al", 1.994, 4.976, 17.872], ["Al", 1.994, -0.524, 12.373]]}, "run_times": ["r²SCAN relaxation of a bulk crystal, in VASP, 2 runs (1 atoms): 12 to 28 s each on 16 vCPUs (AMD EPYC).", "r²SCAN bands of a bulk crystal, in VASP (1 atoms): 173 s on 16 vCPUs (AMD EPYC).", "PBEsol relaxation of a bulk crystal, in VASP, 2 runs (1 atoms): 6 to 7 s each on 16 vCPUs (AMD EPYC).", "PBEsol bands of a bulk crystal, in VASP (1 atoms): 65 s on 16 vCPUs (AMD EPYC).", "RPBE relaxation of a bulk crystal, in VASP, 2 runs (1 atoms): 6 to 8 s each on 16 vCPUs (AMD EPYC).", "RPBE bands of a bulk crystal, in VASP (1 atoms): 56 s on 16 vCPUs (AMD EPYC).", "PBEsol relaxation of a wire, in VASP, 2 runs (45 atoms): 388 to 519 s each on 32 vCPUs (AMD EPYC, Intel Xeon).", "r²SCAN relaxation of a wire, in VASP (45 atoms): 713 s on 32 vCPUs (Intel Xeon).", "r²SCAN single point of a wire, in VASP, 2 runs (45 atoms): 540 to 603 s each on 32 vCPUs (Intel Xeon).", "r²SCAN bands of a wire, in VASP (45 atoms): 2,504 s on 32 vCPUs (AMD EPYC).", "r²SCAN single point of a bulk crystal, in VASP (1 atoms): 42 s on 16 vCPUs (AMD EPYC).", "PBEsol bands of a wire, in VASP (45 atoms): 1,696 s on 32 vCPUs (AMD EPYC).", "PBEsol single point of a bulk crystal, in VASP (1 atoms): 12 s on 16 vCPUs (AMD EPYC).", "RPBE bands of a wire, in VASP (45 atoms): 1,059 s on 32 vCPUs (AMD EPYC).", "RPBE single point of a bulk crystal, in VASP (1 atoms): 36 s on 16 vCPUs (Intel Xeon)."]}